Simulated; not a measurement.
{"formula": "RbTlBiBr6", "space_group": "P312", "property": "band gap", "method": {"name": "HSE06, without phonons or spin–orbit coupling, but for the values that name the coupling", "program": "dft", "known_error": "We have no test on such magnets, and in our tests on 44 magnetic insulators of 3d metals HSE06 missed the measured gap by 0.7 eV on average."}, "notes": ["Whether the gap is direct is judged in the zone of the magnetic cell, which is twice as large as the crystal's primitive cell and folds its bands.", "That is with the moments along c, and is only an estimate, since a magnet's band edges may be other states in the two methods.", "The remaining notes are on the crystal's structure and ground state.", "r²SCAN+rVV10 can choose the wrong magnetic order, or give one to a crystal that really has none."], "structure": {"cell": {"a": 7.541, "c": 7.098}, "sites": [["Rb", "1a", 0, 0, 0], ["Tl", "1d", "1/3", "2/3", 0.5], ["Bi", "1f", "2/3", "1/3", 0.5], ["Br", "6l", 0.3809, 0.0103, 0.2591]], "relaxed_in": "r²SCAN+rVV10", "starting_structure": "a calculated one from the Alexandria database"}, "values": {"band_gap_eV": 0.72, "gap_type": "indirect", "least_direct_gap_eV": 0.87, "band_gap_with_spin_orbit_eV": 0.7, "sizes_of_the_largest_moments_within_atomic_spheres_μB": {"Tl": 0.29}}, "ground_state": {"method": "r²SCAN+rVV10", "program": "dft", "energy_above_hull_meV_per_atom": 86, "band_gap_eV": 0.25, "band_gap_with_spin_orbit_eV": 0.23, "magnetic_order": "antiferromagnetic"}, "notes_on_the_results": {"notes": ["The gap with spin–orbit coupling is HSE06's, less the 0.02 eV that the coupling takes from the gap in r²SCAN+rVV10 on this structure.", "The coupling changes the ground state's gap by at most a third, and on average narrows its direct gaps by under a third of the least one, so the bands are taken not to be inverted by it."]}, "run_times": {"this_property": ["HSE06 single point with band energies, 2 runs (18 atoms, 12 k-points, spin-polarised): 1.8 min (bands at 4 k-points) and 2.9 min (bands at 3 k-points) on 16 vCPUs."]}}